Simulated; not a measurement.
{"formula": "Ti2NbZnN", "space_group": "P4/mmm", "property": "relaxed structure and formation energy", "method": {"name": "r²SCAN", "program": "dft", "known_error": "On compounds other than oxides and halides in our tests, it missed measured formation enthalpies by 0.06 eV per atom and volumes by 1.6% on average. Its competing phases and elements may have used any of our builds. Put on one zero, their energies agreed within 0.13 meV per atom in nine of ten, but about one magnetic run in fifty ended in another state."}, "notes": ["A learned potential took the relaxation's first steps, and DFT finished it. No distortion of lower symmetry was looked for, except any that an order of spins or orbitals brings, so the crystal may be unstable against one.", "The hull is built from a list of measured and predicted phases of these elements, in the same method. Most of those were relaxed by a learned potential and then loosely by DFT, which in a few left the potential's cell as it was.", "In our tests the cohesive energies of 22 transition metals missed by 0.4 eV per atom on average, and a compound carries its elements' errors in proportion.", "The states at the Fermi level are averaged over about 0.1 eV.", "Our list of phases has no other structure of this formula, so none was compared."], "values": {"formation_energy_eV_per_atom": -0.835, "energy_above_hull_meV_per_atom": 115, "cohesive_energy_eV_per_atom": 5.25, "band_gap_eV": 0.0, "states_at_fermi_level_per_eV_per_atom": 0.28, "unenhanced_sommerfeld_coefficient_mJ_per_K2_per_mol_of_atoms": 0.65, "density_g_per_cm3": 6.32, "volume_Å3_per_atom": 14.09, "magnetic_order": "none", "dimensions_of_bonding": 3, "is_polar": false, "nearest_neighbours_Å": {"Ti–N": 2.01, "Nb–N": 2.17, "Nb–Zn": 2.85}, "neighbours": {"Ti": "2 N at 2.01 Å (180° apart), 4 Ti at 2.85 Å, 4 Nb at 2.96 Å and 4 Zn at 2.96 Å", "Nb": "2 N at 2.17 Å (180° apart), 4 Zn at 2.85 Å and 8 Ti at 2.96 Å", "Zn": "4 Nb at 2.85 Å and 8 Ti at 2.96 Å [cuboctahedron]", "N": "4 Ti at 2.01 Å and 2 Nb at 2.17 Å [NTi₄Nb₂ octahedron]"}, "lowest_mixture_of_other_formulas": [{"formula": "Ti2N", "space_group": "P4_2/mnm", "share_of_atoms": 0.6, "formation_energy_eV_per_atom": -1.458, "structure_is_from": "the Materials Project"}, {"formula": "Nb6Zn7", "space_group": "R-3m", "share_of_atoms": 0.371, "formation_energy_eV_per_atom": -0.204, "structure_is_from": "the Materials Project"}, {"formula": "Nb", "share_of_atoms": 0.029}], "energy_above_that_mixture_meV_per_atom": 115}, "structure": {"cell": {"a": 4.027, "c": 4.343}, "sites": [["Ti", "2e", 0, 0.5, 0.5], ["Nb", "1a", 0, 0, 0], ["Zn", "1c", 0.5, 0.5, 0], ["N", "1b", 0, 0, 0.5]], "relaxed_in": "r²SCAN", "before_relaxation": {"source": "a calculated one from the Alexandria database", "space_group": "P4/mmm", "cell": {"a": 4.058, "c": 4.359}, "sites": [["Ti", "2e", 0, 0.5, 0.5], ["Nb", "1a", 0, 0, 0], ["Zn", "1c", 0.5, 0.5, 0], ["N", "1b", 0, 0, 0.5]]}}, "notes_on_the_results": {"notes": ["The formation energy is relative to ω-Ti (lower in r²SCAN than its usual form), bcc Nb, hcp Zn and N₂ molecules.", "No lower state came from starting with parallel or opposed spins.", "It has no gap, as the valence and conduction bands overlap, by at least 0.53 eV."]}, "run_times": {"relaxation_and_ground_state": ["The learned potential PET-MAD, first guess at the structure, which DFT may not use (5 atoms): 14 s on 4 vCPUs (Intel Xeon).", "r²SCAN single point, 11 runs: from 6 s (5 atoms, 432 k-points, light settings) to 20 s (10 atoms, 216 k-points, spin-polarised, light settings) on 4 vCPUs, summing to 1.7 min.", "r²SCAN relaxation (5 atoms, 588 k-points, 4 steps): 9 s on 4 vCPUs (AMD EPYC).", "r²SCAN single point with band energies, 3 runs (5 atoms, 588 k-points): from 6 s (bands at 7 k-points) to 9 s (bands at 283 k-points) on 4 vCPUs (AMD EPYC), summing to 23 s.", "r²SCAN single point with band energies (5 atoms, 588 k-points, bands at 858 k-points): 7 s on 16 vCPUs (AMD EPYC).", "Together these used 12 vCPU-minutes."]}}